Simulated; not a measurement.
{"formula": "ZnSnP2", "space_group": "I-42d", "property": "relaxed structure and ground state", "method": {"name": "B3LYP", "program": "dft", "in_general": "The crystal is relaxed with density functional theory in a plane-wave PAW code, using B3LYP, a hybrid functional that was fitted to molecules, with a fifth of exact exchange, with spin. DFT starts from a learned potential's guess (PET-MAD or PET-OMat) where that lies near the starting structure, and from the starting structure too where the guess goes far. A few collinear magnetic orders are tried wherever a moment survives, and the relaxation keeps the starting symmetry unless such an order lowers it. All this is at 0 K, for perfectly ordered crystals, without zero-point energy, spin–orbit coupling, a Hubbard U or long-range dispersion forces. Here r²SCAN relaxes each crystal first and searches its magnetic orders. B3LYP then relaxes it again on a coarser k-mesh, and its energy is corrected to the usual mesh by the change that r²SCAN shows between the two. In HSE06, where we tested it, that leaves an error of about 2 meV per atom in an insulator, and up to 20 in a metal. Where both functionals give a crystal no moments and a gap of over 0.15 eV, and r²SCAN shows that the coarser mesh displaces its structure, that is corrected in the same way."}, "values": {"volume_Å3_per_atom": 23.78, "density_g_per_cm3": 4.29, "formation_energy_eV_per_atom": -0.286, "band_gap_eV": 1.62, "least_direct_gap_eV": 1.62, "magnetic_order": "none"}, "structure": {"cell": {"a": 5.752, "c": 11.5}, "sites": [["Zn", "4a", 0, 0, 0], ["Sn", "4b", 0, 0, 0.5], ["P", "8d", 0.2329, 0.25, 0.125]], "relaxed_in": "B3LYP", "starting_structure": "a calculated one from the Materials Project", "before_relaxation": {"space_group": "I-42d", "cell": {"a": 5.648, "c": 11.324}, "sites": [["Zn", "4a", 0, 0, 0], ["Sn", "4b", 0, 0, 0.5], ["P", "8d", 0.2286, 0.25, 0.125]]}}, "notes_on_the_results": {"notes": ["Relaxed ZnSnP₂: space group I-42d, 8 atoms in the primitive cell, 23.78 Å³ per atom, 4.29 g/cm³", "Neighbours: Zn has 4 P at 2.44 Å [ZnP₄ tetrahedron]. Sn has 4 P at 2.55 Å [SnP₄ tetrahedron]. P has 2 Zn at 2.44 Å and 2 Sn at 2.55 Å.", "Formation energy: −0.286 eV per atom, from hcp Zn (space group P6_3/mmc), grey Sn (space group Fd-3m) and black P (space group Cmce; measured enthalpies usually start from red P or else from white P, which lies higher).", "Magnetism: no moments.", "r²SCAN had relaxed the crystal to 22.60 Å³ per atom.", "Band gap (B3LYP): 1.62 eV, direct, at Γ. On this structure r²SCAN's gap is 1.01 eV, and direct."]}, "run_times": {"this_calculation": ["r²SCAN single point, 4 runs (8 atoms): from 4 s (32 k-points) to 30 s (75 k-points, spin-polarised) on 4 vCPUs, summing to 54 s.", "r²SCAN relaxation (8 atoms, 75 k-points, 4 steps): 18 s on 4 vCPUs (Intel Xeon).", "B3LYP relaxation (8 atoms, 32 k-points, 5 steps): 2.0 min on 16 vCPUs (Intel Xeon).", "r²SCAN single point with band energies, 2 runs (8 atoms, 75 k-points): 7 s (bands at 13 k-points) and 9 s (bands at 49 k-points) on 4 vCPUs (AMD EPYC).", "B3LYP single point with band energies (8 atoms, 75 k-points, bands at 4 k-points): 55 s on 16 vCPUs (AMD EPYC).", "Together these used 52 vCPU-minutes."]}}